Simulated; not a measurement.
{"what": "the Si 2p and O 1s XPS lines at a defect", "defect": "interstitial H", "place": "1.5 Å into the Si from interface 1, Si(110) under SiO₂", "stack": "SiO₂ on Si(110)", "series": ["XPS lines: interstitial H in a stack of SiO₂ on Si(110), by its depth at interface 1, Si(110) under SiO₂"], "model": "The clean cell has 231 atoms and is 10.9 × 11.5 Å in the plane. It repeats 19 Å of Si and 12 Å of amorphous SiO₂, with no vacuum. In the plane the Si has r²SCAN's lattice constant (a = 5.444 Å). The film is one small, fully bonded network of about 2.3 g/cm³, which stands in for the glass. The channel's atoms with one, two and three bonds to O number 10, 1 and 0 at interface 1, and 10, 0 and 0 at interface 2. The cell is one of 48 networks that were annealed by switching bonds under a model of springs, with six H atoms on chosen sorts of site. The learned potential PET-MAD relaxed the lowest, and r²SCAN chose among eight for a low energy, a clean gap, a small field in the channel and a usual density. The cell was aged until 47 anneals and pushes with PET-MAD proposed nothing that r²SCAN put 0.01 eV lower. r²SCAN then relaxed its atoms and its period. A real interface has many local structures, and this is only one.", "method": "XPS binding energies by ΔSCF in VASP 6.6.1, with plane waves to 420 eV and PAW potentials, in the screened hybrid HSE06, the meta-GGA r²SCAN and the GGA PBEsol, each self-consistent. A binding energy is the total energy with one core electron taken from one atom, less the ground state's, with the atoms held. The valence electrons relax about the hole. The hole is spherical and has no spin, and the other core electrons are frozen, so there are no multiplets, spin–orbit splittings, satellites or widths. The structures were relaxed beforehand in our DFT code's HSE06. The runs have the one k-point (¼, ¼, ¼). The electron leaves the cell, and the hole's periodic images are removed by this study's own solution of Komsa and Pasquarello's model, with the layers' calculated optical permittivities. That leaves a lone hole at its nearest interface, with the thick layer on each side going on for ever, and with any layer of under 8.5 Å between them as it is. No layer has free carriers. The defect has the lowest form that a search found near its site, from starts that were built by rule or proposed by learned potentials. It's named as it was built, and its bonds show what it became. Only a few of the added and near atoms have a hole. Most near ones were picked for a bond to an added atom or for the largest change of their potential in our DFT code, so they aren't typical. Each charge has the spin that a search for lower electronic states found in our DFT code, and keeps it with the hole. Of the charges that stayed at the defect, those given are up to three that HSE06 has lowest as the Fermi level crosses the gap of Si, with the one at its top, and the neutral one of a bare O vacancy. None under −4 was tried, and those over +4 only for some impurities and added protons. The defect's own images are removed by that model too, with static permittivities, and its cell is lined up with the clean stack at the far atoms. The PAW files are H, O and Si_GW. VASP's warning from BRMIX comes once, as a charged cell's run starts from neutral atoms' densities, and is harmless there. Where mixing didn't settle, a run went on by direct minimisation, and any error from FEXCP is that first try's.", "known_errors": "Against measurements, this study's HSE06 values (r²SCAN's at metals) were off on average by 0.32 eV (28.4%) in 55 shifts of atoms at interfaces or defects (with the right sign in 50 of the 51 of 0.3 eV or more), 0.33 eV (12.1%) in 16 shifts between layers (with the right sign in 16 of the 16 of 0.3 eV or more) and 0.42 eV (42% of a typical shift of 1 eV) in 38 lines counted from another element's or from a metal's Fermi level. Our marks are 25% with nine right signs in ten for each of the first two groups, and 0.5 eV for the third. By those, the first misses. Without GeO₂'s values, whose miss led us to change Ge's PAW file, the first group was 0.29 eV (26.6%) off, and the first misses. 49 more measured values have no calculated one. A measured peak's assignment to a bonding is itself often inferred, and some were measured on another shell, as Ga's and Ge's 3d. Of the shifts in the first two groups, Si's 36 were 0.20 eV (10.8%) off; O's 12 were 0.50 eV (32.1%) off. As a test of the frozen core, HSE06's shifts between gas molecules were set against all-electron ΔSCF in PySCF: Si 2p was, on average over 5 shifts, 0.26 eV (12%) too large; O 1s was, on average over 15 shifts, 0.02 eV (1%) off. In r²SCAN, a cell of twice the area moved six shifts in three clean stacks by up to 0.04 eV (4% of a shift of 1 eV), and a 4 × 4 mesh of k-points by up to 0.01. A shift between two layers includes this model's interface dipole. Its error can only be judged from the band offsets, which have the functional's own error too. In our DFT code's HSE06 its barrier for holes from Si into amorphous SiO₂, as a mean over its interfaces, is 0.91 eV (20%) under the median of 4 laboratories' measurements. Over this study's defects the size checks average 0.02, 0.03 and 0.07 eV at charges 0, ±1 and ±2 (about 9, 3 and 6% of the initial-state changes), though far-reaching forms have none. At ±3 and ±4, where few have one, the correction for the defect's images averages 0.4 eV (25%). No higher charge has one, so those are the least sure. ", "notes": ["A hole and its periodic images can pull an empty level under the filled ones, and the lowest state then has electrons in that level, which sudden photoemission need not put there. Where that happened or was likely, or the run didn't settle, the value is instead that of the state which direct minimisation reaches from the ground state's orbitals, with no empty bands, of which VASP warns. That is so in r²SCAN for Si117 in charge +1.", "No value is given where the hole pulls an empty level under the filled ones, and draws electrons into it, which sudden photoemission need not do. That is so in PBEsol for Si117 in charge +1."], "conventions": "A shift is positive where the binding energy is higher, and counts from a layer's mean line in the clean stack: Si 2p from that of the Si and O 1s from that of the amorphous SiO₂. A mean line is that of the layer's regular inner atoms, with their mean initial state and the mean screening of up to three of them. A shift's initial-state part is that of the core's Kohn–Sham level in the ground state, and its final-state part is the rest, which comes from how the hole is screened. Each binding energy is calculated as a difference from the same line in a gas, and put on an absolute scale by the measured Si 2p at 107.3 eV in SiH₄ (as given in Ozaki, arXiv:1607.05544, 2016) and O 1s at 539.9 eV in H₂O (as given in Huang, J. Chem. Theory Comput., 20, 7990, 2024). A shift uses no measured value. The valence edge of Si is its bulk's, at the layer's middle in the clean stack, in each functional's own bands, and a crystal's includes spin–orbit coupling. Its distance from this cell's last filled level is our DFT code's, with r²SCAN's for PBEsol. A measurement from the Fermi level is higher by that level's height over the edge. An IAO charge is an atom's charge in our DFT code's intrinsic atomic orbitals, in HSE06, without the hole. Atoms keep their numbers in the clean stack. A depth counts from the plane that divides two layers, which an interface's own atoms can lie on either side of. Both interfaces are Si(110) under SiO₂. Added atoms follow the last. A change is an atom's binding energy with the defect, less its own in the clean stack. Places in Å count from the defect's centre, with z across the layers. A size check is what a cell of twice the area, relaxed again, would add to a line's initial-state part, going by the potential at that atom in our DFT code's HSE06. The values don't include it.", "mean_lines_of_the_clean_stack": [{"line": "Si 2p", "layer": "Si", "inner_atoms": 72, "of_which_a_hole_counts_in_the_mean": 1, "shift_eV": "the zero", "Si 2p binding energy from the valence edge of Si, eV": {"HSE06": 99.14, "r²SCAN": 99.28, "PBEsol": 99.59}, "standard_deviation_of_their_initial_state_shifts_in_PBEsol_eV": 0.04, "slope_of_the_layer's_initial_state_shifts_along_z_in_PBEsol_eV_per_nm": 0.02, "part of the line that is screening by the other layers, in the continuum model, eV": 0.02}, {"line": "Si 2p", "layer": "amorphous SiO₂", "inner_atoms": 17, "of_which_a_hole_counts_in_the_mean": 3, "shift_eV": {"HSE06": 3.9, "r²SCAN": 4.02, "PBEsol": 3.65}, "Si 2p binding energy from the valence edge of Si, eV": {"HSE06": 103.04, "r²SCAN": 103.3, "PBEsol": 103.24}, "standard_deviation_of_their_initial_state_shifts_in_PBEsol_eV": 0.13, "slope_of_the_layer's_initial_state_shifts_along_z_in_PBEsol_eV_per_nm": 0.04, "part of the line that is screening by the other layers, in the continuum model, eV": -0.26}, {"line": "O 1s", "layer": "amorphous SiO₂", "inner_atoms": 34, "of_which_a_hole_counts_in_the_mean": 3, "shift_eV": "the zero", "O 1s binding energy from the valence edge of Si, eV": {"HSE06": 532.06, "r²SCAN": 532.38, "PBEsol": 532.55}, "standard_deviation_of_their_initial_state_shifts_in_PBEsol_eV": 0.11, "slope_of_the_layer's_initial_state_shifts_along_z_in_PBEsol_eV_per_nm": 0.04, "part of the line that is screening by the other layers, in the continuum model, eV": -0.22}], "the_same_atoms_in_the_clean_stack": [{"atom": "Si117", "place": "1.1 Å into the Si from interface 1", "bonds_angstrom": {"O205": 1.654, "Si106": 2.314, "Si119": 2.342, "Si113": 2.349}, "iao_charge": 0.53, "Si 2p shift, eV": {"HSE06": 0.68, "r²SCAN": 0.7, "PBEsol": 0.61}, "parts_of_PBEsol's_shift_eV": {"initial_state": 0.23, "final_state": 0.38}}, {"atom": "Si112", "place": "1.0 Å into the Si from interface 1", "bonds_angstrom": {"O161": 1.65, "Si119": 2.347, "Si101": 2.377, "Si109": 2.386}, "iao_charge": 0.51, "Si 2p shift, eV": {"HSE06": 0.83, "r²SCAN": 0.83, "PBEsol": 0.74}, "parts_of_PBEsol's_shift_eV": {"initial_state": 0.37, "final_state": 0.37}}, {"atom": "O161", "place": "0.2 Å into the amorphous SiO₂ from interface 1", "bonds_angstrom": {"Si137": 1.621, "Si112": 1.65}, "bond_angles_degrees": [137], "iao_charge": -0.91, "O 1s shift, eV": {"HSE06": -1.09, "r²SCAN": -1.1, "PBEsol": -1.1}, "parts_of_PBEsol's_shift_eV": {"initial_state": -0.03, "final_state": -1.07}}], "with_the_defect": [{"charge": "+1", "net_spin_moment_mu_B": 0, "Fermi levels at which our DFT code's HSE06 has it lowest of the charges that stayed at the defect, in eV over the valence edge of Si where that layer comes nearest, in a gap of 1.13 eV": [0.0, 1.0], "place": "1.7 Å into the Si from interface 1", "new_bonds_angstrom": {"Si117–H232": 1.6, "Si119–H232": 1.62}, "broken_bonds_angstrom": {"Si117–Si119": 2.96}, "atoms_with_a_hole": [{"atom": "Si117", "which": "bonded to the added H", "place": "1.2 Å into the Si from interface 1", "bonds_angstrom": {"H232": 1.599, "O205": 1.614, "Si106": 2.286, "Si113": 2.325}, "iao_charge": 0.79, "Si 2p shift, eV": {"HSE06": 2.08, "r²SCAN": 2.03}, "change_eV": {"HSE06": 1.41, "r²SCAN": 1.33}, "size_check_eV": 0.0}, {"atom": "Si112", "which": "3.2 Å from the defect's centre", "place": "1.0 Å into the Si from interface 1", "bonds_angstrom": {"O161": 1.639, "Si119": 2.343, "Si101": 2.372, "Si109": 2.377}, "iao_charge": 0.51, "Si 2p shift, eV": {"HSE06": 1.49, "r²SCAN": 1.46, "PBEsol": 1.27}, "parts_of_PBEsol's_shift_eV": {"initial_state": 0.94, "final_state": 0.33}, "change_eV": {"HSE06": 0.66, "r²SCAN": 0.62, "PBEsol": 0.54}, "parts_of_PBEsol's_change_eV": {"initial_state": 0.56, "final_state": -0.02}, "size_check_eV": 0.0}, {"atom": "O161", "which": "3.7 Å from the defect's centre", "place": "0.2 Å into the amorphous SiO₂ from interface 1", "bonds_angstrom": {"Si137": 1.619, "Si112": 1.639}, "bond_angles_degrees": [135], "iao_charge": -0.9, "O 1s shift, eV": {"HSE06": -0.46, "r²SCAN": -0.51, "PBEsol": -0.57}, "parts_of_PBEsol's_shift_eV": {"initial_state": 0.51, "final_state": -1.08}, "change_eV": {"HSE06": 0.63, "r²SCAN": 0.59, "PBEsol": 0.53}, "parts_of_PBEsol's_change_eV": {"initial_state": 0.54, "final_state": -0.01}, "size_check_eV": 0.0}], "near_atoms_angstrom": {"H232": [0.0, 0.0, 0.0], "Si117": [-1.17, 0.96, 0.52], "Si119": [0.76, -1.29, 0.61], "O205": [-1.7, 0.18, 1.83], "O186": [1.34, -0.84, 2.05], "Si97": [1.97, -1.18, -1.33], "Si113": [0.23, 2.8, 0.78], "Si106": [-2.52, 0.86, -1.32], "Si112": [-0.88, -2.97, 0.68], "Si85": [0.39, -1.12, -3.09], "Si90": [-0.97, 0.83, -3.11], "Si105": [1.71, 2.73, -1.1], "Si103": [3.14, 0.83, -1.2], "Si137": [-2.46, -1.12, 2.46], "O161": [-1.86, -2.52, 1.92], "Si157": [2.31, 0.11, 2.98], "Si101": [-2.28, -3.03, -1.23]}, "PBEsol's initial-state changes of the near atoms' lines, with no hole, eV": {"Si117 2p": 1.15, "Si119 2p": 1.25, "O205 1s": 0.86, "O186 1s": 0.88, "Si97 2p": 0.48, "Si113 2p": 0.5, "Si106 2p": 0.44, "Si112 2p": 0.56, "Si85 2p": 0.39, "Si90 2p": 0.4, "Si105 2p": 0.38, "Si103 2p": 0.37, "Si137 2p": 0.56, "O161 1s": 0.54, "Si157 2p": 0.58, "Si101 2p": 0.39}}, {"charge": "−1", "net_spin_moment_mu_B": 0, "Fermi levels at which our DFT code's HSE06 has it lowest of the charges that stayed at the defect, in eV over the valence edge of Si where that layer comes nearest, in a gap of 1.13 eV": [1.01, 1.13], "place": "2.6 Å into the Si from interface 1", "new_bonds_angstrom": {"Si112–H232": 1.73}, "atoms_with_a_hole": [{"atom": "Si117", "which": "4.3 Å from the defect's centre", "place": "1.1 Å into the Si from interface 1", "bonds_angstrom": {"O205": 1.656, "Si106": 2.323, "Si119": 2.339, "Si113": 2.347}, "iao_charge": 0.52, "Si 2p shift, eV": {"HSE06": 0.2, "r²SCAN": 0.25, "PBEsol": 0.22}, "parts_of_PBEsol's_shift_eV": {"initial_state": -0.15, "final_state": 0.37}, "change_eV": {"HSE06": -0.47, "r²SCAN": -0.45, "PBEsol": -0.39}, "parts_of_PBEsol's_change_eV": {"initial_state": -0.38, "final_state": -0.01}, "size_check_eV": -0.02}, {"atom": "Si112", "which": "bonded to the added H", "place": "1.2 Å into the Si from interface 1", "bonds_angstrom": {"O161": 1.721, "H232": 1.728, "Si119": 2.319, "Si109": 2.349, "Si101": 2.357}, "iao_charge": 0.42, "Si 2p shift, eV": {"HSE06": -0.26, "r²SCAN": -0.23, "PBEsol": -0.21}, "parts_of_PBEsol's_shift_eV": {"initial_state": -0.49, "final_state": 0.28}, "change_eV": {"HSE06": -1.09, "r²SCAN": -1.06, "PBEsol": -0.95}, "parts_of_PBEsol's_change_eV": {"initial_state": -0.86, "final_state": -0.09}, "size_check_eV": 0.01}, {"atom": "O161", "which": "3.4 Å from the defect's centre", "place": "0.1 Å into the amorphous SiO₂ from interface 1", "bonds_angstrom": {"Si137": 1.602, "Si112": 1.721}, "bond_angles_degrees": [138], "iao_charge": -0.95, "O 1s shift, eV": {"HSE06": -2.33, "r²SCAN": -2.29, "PBEsol": -2.17}, "parts_of_PBEsol's_shift_eV": {"initial_state": -0.96, "final_state": -1.21}, "change_eV": {"HSE06": -1.24, "r²SCAN": -1.2, "PBEsol": -1.07}, "parts_of_PBEsol's_change_eV": {"initial_state": -0.93, "final_state": -0.14}, "size_check_eV": -0.01}], "near_atoms_angstrom": {"H232": [0.0, 0.0, 0.0], "Si112": [-0.94, 0.21, 1.43], "Si100": [1.53, -1.83, -0.18], "Si89": [-1.18, 0.06, -2.14], "Si109": [0.18, -1.83, 1.73], "Si101": [-2.56, 0.07, -0.27], "Si97": [1.67, 1.98, -0.33], "Si119": [0.41, 2.09, 1.57], "Si91": [0.18, -1.86, -2.11], "Si85": [0.17, 1.99, -2.15], "Si99": [2.96, 0.03, -0.24], "O161": [-2.0, 0.64, 2.72], "O197": [1.03, -2.07, 3.13], "O186": [1.21, 2.26, 3.02], "Si118": [-1.25, -3.68, 1.64], "Si117": [-1.16, 3.82, 1.5], "Si102": [-3.94, -1.83, -0.26]}, "PBEsol's initial-state changes of the near atoms' lines, with no hole, eV": {"Si112 2p": -0.86, "Si100 2p": -0.45, "Si89 2p": -0.39, "Si109 2p": -0.56, "Si101 2p": -0.59, "Si97 2p": -0.43, "Si119 2p": -0.55, "Si91 2p": -0.34, "Si85 2p": -0.32, "Si99 2p": -0.33, "O161 1s": -0.93, "O197 1s": -0.41, "O186 1s": -0.4, "Si118 2p": -0.36, "Si117 2p": -0.38, "Si102 2p": -0.31}}], "agreement_of_the_functionals_on_the_changes": {"margin": 0.1, "all methods": {"on_each_atom's_sign": {"agree": 6, "disagree": 0}, "on_each_pair's_order": {"agree": 14, "disagree": 0, "too_close_to_tell": 1}}, "r²SCAN against HSE06": {"on_each_atom's_sign": {"agree": 6, "disagree": 0}, "on_each_pair's_order": {"agree": 14, "disagree": 0, "too_close_to_tell": 1}, "mean_difference": -0.0117, "mean_absolute_difference_as_percent_of_the_mean_size": 4.5, "mean_absolute_difference_in_changes_between_atoms_as_percent_of_their_mean_size": 4.4}, "PBEsol against HSE06": {"on_each_atom's_sign": {"agree": 5, "disagree": 0}, "on_each_pair's_order": {"agree": 9, "disagree": 0, "too_close_to_tell": 1}, "mean_difference": 0.034, "mean_absolute_difference_as_percent_of_the_mean_size": 14.9, "mean_absolute_difference_in_changes_between_atoms_as_percent_of_their_mean_size": 14.9}}, "median minutes for one hole on 32 CPUs, with each functional starting from the last one's orbitals": {"PBEsol": 3.0, "r²SCAN": 3.5, "HSE06": 12.8}, "run_times": ["single points of the ground state in VASP, in PBEsol, then r²SCAN, then HSE06, 3 runs (231 to 232 atoms): 1,267 to 1,814 s each on 32 vCPUs (AMD EPYC).", "single points with a core hole in VASP, in PBEsol, then r²SCAN, then HSE06, 16 runs (231 to 232 atoms): 803 to 2,636 s each on 32 vCPUs (AMD EPYC, Intel Xeon).", "single points with a core hole and no empty bands in VASP, from PBEsol's ground state, in PBEsol, then r²SCAN (232 atoms): 498 s on 32 vCPUs (AMD EPYC)."]}